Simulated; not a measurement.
{"formula": "Cr5Se8", "space_group": "P-3m1", "property": "relaxed structure and formation energy", "method": {"name": "r²SCAN", "program": "dft", "known_error": "On magnetic metals in our tests, it missed measured formation enthalpies by 0.08 eV per atom and volumes by 2% on average. Its competing phases and elements may have used any of our builds. Put on one zero, their energies agreed within 0.13 meV per atom in nine of ten, but about one magnetic run in fifty ended in another state."}, "notes": ["A learned potential took the relaxation's first steps, and DFT finished it. No distortion of lower symmetry was looked for, except any that an order of spins or orbitals brings, so the crystal may be unstable against one.", "The hull is built from a list of measured and predicted phases of these elements, in the same method. Most of those were relaxed by a learned potential and then loosely by DFT, which in a few left the potential's cell as it was.", "In our tests the cohesive energies of 22 transition metals missed by 0.4 eV per atom on average, and a compound carries its elements' errors in proportion.", "The states at the Fermi level are averaged over about 0.1 eV.", "A label such as Cr1 counts that element's sites, in the structure's order.", "The formation energy is relative to antiferromagnetic bcc Cr and trigonal Se.", "A non-collinear magnetic order, of which none was calculated, may be lower.", "Without a U, r²SCAN can turn an insulating sulfide or selenide with moments into a metal, as r²SCAN did GaV₄S₈ in our tests, though most such metals had no gap in HSE06 either.", "r²SCAN can give a metal moments that are too large, or that the real one lacks, and can choose the wrong order.", "r²SCAN's large moments on Cr made several metals' volumes over 5% too large in our tests."], "caution": "Some of these results are doubtful; see the notes after them.", "values": {"formation_energy_eV_per_atom": -0.779, "energy_above_hull_meV_per_atom": 23, "cohesive_energy_eV_per_atom": 3.68, "band_gap_eV": 0.0, "states_at_fermi_level_per_eV_per_atom": 0.28, "unenhanced_sommerfeld_coefficient_mJ_per_K2_per_mol_of_atoms": 0.67, "density_g_per_cm3": 5.62, "volume_Å3_per_atom": 20.26, "magnetic_order": "ferrimagnetic", "kind_of_order_is_decided_in_this_method": true, "net_moment_μB_per_formula_unit": 8.12, "dimensions_of_bonding": 3, "is_polar": false, "nearest_neighbours_Å": {"Cr–Se": 2.49}, "neighbours": {"Cr1": "6 Se at 2.54 Å and 2 Cr at 2.86 Å [CrSe₆ octahedron]", "Cr2": "6 Se at 2.55 Å and 2 Cr at 2.86 Å [CrSe₆ octahedron]", "Cr3": "6 Se (2 at 2.49 and 4 at 2.54 Å) [CrSe₆ octahedron]", "Se1": "3 Cr at 2.49 Å", "Se2": "4 Cr (3 at 2.54 and 1 at 2.55 Å)"}, "lowest_mixture_of_other_formulas": [{"formula": "Cr2Se3", "space_group": "R-3", "share_of_atoms": 0.962, "formation_energy_eV_per_atom": -0.834, "structure_is_from": "the Materials Project"}, {"formula": "Se", "share_of_atoms": 0.038}], "energy_above_that_mixture_meV_per_atom": 23}, "structure": {"cell": {"a": 7.287, "c": 5.727}, "sites": [["Cr", "1a", 0, 0, 0], ["Cr", "1b", 0, 0, 0.5], ["Cr", "3e", 0.5, 0, 0], ["Se", "2d", "1/3", "2/3", 0.2325], ["Se", "6i", 0.1663, 0.8337, 0.7518]], "relaxed_in": "r²SCAN", "before_relaxation": {"source": "a guess, made by putting other elements into another crystal's structure, and relaxing or resizing it with learned potentials", "space_group": "P-3m1", "cell": {"a": 7.231, "c": 5.819}, "sites": [["Cr", "1a", 0, 0, 0], ["Cr", "1b", 0, 0, 0.5], ["Cr", "3e", 0.5, 0, 0], ["Se", "2d", "1/3", "2/3", 0.2341], ["Se", "6i", 0.1669, 0.8331, 0.7515]]}}, "notes_on_the_results": {"notes": ["Through its 6 Se, Cr1 shares faces with 2 Cr, and edges with 6 Cr. Through its 6 Se, Cr2 shares faces with 2 Cr, and corners with 12 Cr (Cr–Se–Cr 131°). Through its 6 Se, Cr3 shares edges with 6 Cr, and corners with 4 Cr (Cr–Se–Cr 131°).", "Another structure of this formula, one from the Materials Project in space group C2/m, lies 18 meV per atom below the crystal. That structure has a formation energy of −0.798 eV per atom and 20.5 Å³ per atom, and is listed with 13 atoms in its primitive cell. On its own mesh of k-points, that structure's gap is zero in r²SCAN (a full calculation may find another magnetic order, and a gap that differs by about 1 eV). The Materials Project or the COD lists a sample in that space group.", "The relaxed crystal is itself among the listed phases, one built by analogy with a form of Cr₅Te₈.", "Against the structure on which the magnetic orders were first compared, the lowest one's relaxation strains the crystal by up to 3.7%.", "Its electrons could fill whole bands, but these overlap the next by at least 0.70 eV."]}, "run_times": {"relaxation_and_ground_state": ["The learned potential PET-OMat, first guess at the structure, which DFT may not use (13 atoms): 9 s on 4 vCPUs (AMD EPYC).", "r²SCAN single point, 5 runs (13 atoms, spin-polarised): from 28 s to 51 s (both of those: 180 k-points, light settings) on 4 vCPUs (Intel Xeon), summing to 3.1 min.", "r²SCAN single point, 10 runs (spin-polarised): from 11 s (13 atoms, 288 k-points, light settings) to 2.0 min (26 atoms, 144 k-points, light settings) on 16 vCPUs, summing to 6.0 min.", "r²SCAN relaxation, 3 runs (spin-polarised): from 21 s (13 atoms, 175 k-points, 5 steps) to 61 s (26 atoms, 100 k-points, 6 steps) on 16 vCPUs (Intel Xeon), summing to 1.8 min.", "r²SCAN single point with band energies (13 atoms, 432 k-points, bands at 114 k-points, spin-polarised): 38 s on 16 vCPUs (Intel Xeon).", "Together these used 2.5 vCPU-hours."]}}